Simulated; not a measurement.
{"formula": "Bi2MgTe4", "space_group": "R-3m", "property": "one free layer's structure and bands, and the energy to peel it off the crystal", "method": {"name": "r²SCAN+rVV10, with HSE06 for the gap that is marked so", "program": "dft", "known_error": "In our tests its exfoliation energies lay within the wide scatter of measurements for three crystals and 35% under the one measurement for a fourth, the gaps of 11 monolayers were on average a fifth narrower than tunnelling spectra give on a substrate (which itself narrows them), and the ionisation energies of three dichalcogenides were within 0.15 eV of the usual values on a substrate, so that with the narrow gaps their affinities came out 0.4 to 0.6 eV too large, while wide-gap BN's ionisation energy was 1.5 eV too small. Those tests were all without HSE06."}, "notes": ["Here k is in the reciprocal vectors of the layer's cell.", "The layer's other figures leave out spin–orbit coupling.", "The shortest contact between the crystal's layers is Te–Te.", "The layer was relaxed with about 14 Å of vacuum between its images, keeping its symmetry, and wasn't tested for distortions or unstable vibrations. Its cell is converged to about 0.3% by its stress, with any steps made between relaxations in fixed cells.", "The space group and the ground state are the bulk crystal's, as are the sizes of the errors in the later notes, though their warnings about the method hold for the layer too.", "The remaining notes are on the crystal's structure and ground state.", "The ground state's two gaps alone don't show whether spin–orbit coupling has inverted the bands.", "Without spin–orbit coupling, the gap in r²SCAN+rVV10 of a compound of Pb, Bi or Po can be far wider than the real one, as it is in PbTe and Bi₂Te₃.", "With spin–orbit coupling a gap in r²SCAN+rVV10 is usually too narrow, unless the bands are inverted, so it needn't be nearer the real one than the gap without."], "caution": "Some of these results are doubtful; see the notes after them.", "values": {"exfoliation_energy_meV_per_Å2": 17.4, "exfoliation_energy_meV_per_atom": 40, "exfoliation_energy_from_a_better_stacking_meV_per_Å2": 18.9, "layer_band_gap_eV": 1.46, "layer_gap_is_direct": false, "layer_least_direct_gap_eV": 1.64, "layer_valence_top_at": "a point near k = (0.08, 0.05)", "layer_conduction_bottom_at": "Γ", "layer_band_gap_hse06_eV": 1.61, "layer_band_gap_with_spin_orbit_eV": 0.56, "layer_ionisation_energy_eV": 5.41, "layer_electron_affinity_eV": 3.95, "layer_magnetic_order": "none", "layer_thickness_between_outermost_nuclei_Å": 10.89, "layer_strain_when_freed_percent": 0.0, "layer_spacing_in_the_crystal_Å": 14.17, "shortest_contact_between_layers_Å": 4.12}, "structure": {"free_layer": {"layer_group_in_its_standard_setting": "p-3m1", "cell": {"a": 4.337, "b": 4.337, "gamma": 120.0}, "columns": ["element", "x", "y", "height_Å"], "atoms": [["Bi", 0.3333, 0.6667, -3.732], ["Bi", 0.6667, 0.3333, 3.732], ["Mg", 0.0, 0.0, 0.0], ["Te", 0.0, 0.0, -5.446], ["Te", 0.6667, 0.3333, -1.612], ["Te", 0.3333, 0.6667, 1.612], ["Te", 0.0, 0.0, 5.446]], "relaxed_in": "r²SCAN+rVV10"}, "bulk_crystal": {"cell": {"a": 4.337, "c": 42.497}, "sites": [["Bi", "6c", 0, 0, 0.2455], ["Mg", "3a", 0, 0, 0], ["Te", "6c", 0, 0, 0.1282], ["Te", "6c", 0, 0, 0.3714]], "relaxed_in": "r²SCAN+rVV10", "starting_structure": "a calculated one from the Alexandria database"}}, "ground_state": {"method": "r²SCAN+rVV10", "program": "dft", "energy_above_hull_meV_per_atom": 12, "magnetic_order": "none"}, "notes_on_the_results": {"notes": ["By an estimate from runs of rigid layers, the crystal would gain 1.5 meV/Å² by sliding its layers to another stacking.", "Where the edges lie is less sure than the gap, since other valleys may come close.", "In HSE06, by the DFT code, at the same positions and without spin–orbit coupling, the layer's gap is 1.61 eV, indirect by 0.25 eV. The crystal's gap in HSE06 is 1.22 eV.", "In the DFT code's r²SCAN+rVV10, the layer's gap is 0.56 eV with spin–orbit coupling and 1.46 eV without."]}, "run_times": {"this_property": ["r²SCAN+rVV10 single point, 8 runs (7 atoms): from 7 s (25 k-points, cell with vacuum) to 13 s (72 k-points) on 4 vCPUs (AMD EPYC), summing to 76 s.", "r²SCAN+rVV10 relaxation in a fixed cell, 2 runs (7 atoms, 36 k-points, cell with vacuum): 13 s (5 steps) and 14 s (4 steps) on 4 vCPUs (AMD EPYC).", "r²SCAN+rVV10 single point with band energies, 6 runs (7 atoms, cell with vacuum): from 17 s (27 k-points, bands at 33 k-points) to 22 s (27 k-points, bands at 35 k-points) on 4 vCPUs (AMD EPYC), summing to 2.0 min.", "HSE06 single point with band energies, 2 runs (7 atoms): 29 s (36 k-points, bands at 5 k-points, cell with vacuum) and 35 s (100 k-points, bands at 4 k-points) on 16 vCPUs (AMD EPYC).", "r²SCAN+rVV10+SOC single point with band energies, 2 runs (7 atoms, 25 k-points, cell with vacuum): 8 s (with a search for the band edges over many further k-points) and 9 s (bands at 12 k-points) on 16 vCPUs (AMD EPYC).", "Together these used 36 vCPU-minutes."]}}